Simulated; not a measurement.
{"material": "amorphous Al₈₀P₂₀ oxide", "nominal_atomic_percent": {"Al": 29.63, "O": 62.96, "P": 7.41}, "how_its_cells_were_made": "The learned potential PET-MAD-S 1.6 cooled 6 melts of about 99 atoms (starting temperature 3200 to 3600 K) at 70 to 79 K/ps, with its pressure corrected to DFT's, to 45% of their starting temperature, and then to 300 K in a few ps. VASP, in r²SCAN+rVV10 without spin, then relaxed each glass's atoms and volume at 0 K. Springs kept the hot anions from pairing. So fast a quench leaves more disorder than a real glass has, and the composition may really crystallise or unmix.", "cell": "Number 6 of 6. One cell's values scatter about the glass's.", "atoms_in_the_cell": {"Al": 29, "O": 61, "P": 7}, "structure": {"method": "A learned potential's quench, last relaxed in r²SCAN+rVV10 by our DFT code.", "cubic_cell_side_angstrom": 10.558, "positions_angstrom": {"Al": [[1.81, 0.99, 1.0], [0.61, 3.51, 4.85], [7.91, 1.95, 7.02], [4.89, 0.98, 0.01], [4.0, 2.72, 2.09], [6.36, 4.05, 3.66], [9.81, 0.0, 1.15], [1.21, 1.04, 3.64], [5.42, 9.78, 4.58], [0.81, 4.21, 8.2], [10.05, 4.8, 0.57], [7.22, 6.11, 10.19], [9.31, 6.66, 7.83], [5.25, 4.12, 9.96], [0.92, 1.07, 6.87], [2.48, 4.86, 0.13], [9.03, 2.66, 2.77], [4.43, 5.88, 7.22], [10.09, 1.89, 9.21], [7.93, 10.25, 5.1], [4.98, 2.66, 7.72], [3.51, 4.85, 4.01], [8.21, 5.66, 2.2], [5.83, 8.85, 7.36], [2.04, 5.79, 5.9], [4.36, 7.29, 10.52], [8.21, 3.94, 8.9], [6.89, 1.17, 2.37], [1.75, 6.98, 8.82]], "O": [[1.81, 4.67, 4.21], [5.41, 5.95, 10.25], [9.91, 3.85, 9.59], [6.59, 5.25, 2.47], [0.55, 2.44, 7.89], [10.44, 0.13, 8.13], [0.27, 1.35, 0.13], [2.77, 6.64, 10.24], [8.76, 0.95, 5.91], [2.23, 4.21, 9.13], [4.91, 8.23, 3.97], [2.73, 6.52, 7.46], [8.44, 3.78, 7.0], [8.57, 1.2, 1.74], [4.57, 10.1, 7.48], [1.26, 1.85, 5.33], [7.03, 4.75, 5.17], [7.33, 2.62, 3.36], [7.0, 9.44, 8.56], [9.08, 9.06, 4.54], [6.26, 2.11, 6.74], [1.25, 9.9, 4.51], [9.66, 9.59, 10.18], [8.39, 2.05, 8.72], [5.51, 7.19, 7.25], [7.11, 7.94, 0.03], [2.63, 8.47, 3.03], [5.15, 2.3, 9.45], [8.04, 5.8, 8.64], [6.57, 9.43, 5.86], [4.62, 3.59, 3.53], [2.2, 10.42, 6.9], [1.14, 8.64, 9.02], [3.61, 1.84, 6.98], [3.75, 6.22, 2.95], [6.27, 10.36, 0.23], [8.6, 6.98, 3.28], [9.46, 8.4, 7.94], [8.94, 6.12, 6.18], [4.91, 4.4, 8.11], [4.93, 8.65, 9.58], [6.73, 10.55, 3.67], [4.03, 0.13, 5.12], [1.7, 7.45, 5.17], [3.91, 3.93, 0.75], [0.28, 7.93, 3.21], [9.0, 9.15, 2.04], [7.03, 4.15, 10.16], [1.09, 4.97, 1.08], [0.02, 2.36, 3.42], [0.78, 0.04, 2.12], [5.35, 1.66, 1.64], [9.17, 4.17, 1.99], [3.23, 0.61, 0.14], [9.41, 4.11, 4.75], [0.9, 4.54, 6.44], [8.77, 6.09, 0.59], [3.83, 5.36, 5.62], [2.52, 1.84, 2.48], [0.27, 6.05, 8.49], [4.49, 8.1, 1.52]], "P": [[8.44, 4.75, 5.75], [4.01, 7.7, 2.88], [1.46, 8.47, 4.09], [9.29, 8.31, 3.24], [3.62, 0.35, 6.62], [6.4, 9.09, 9.92], [10.32, 9.3, 8.84]]}}, "density": {"method": "The volume that VASP's r²SCAN+rVV10 gave after the learned potential's quench.", "known_error": "It was 4% from the measured density (root mean square) in 45 oxide glasses and dense films.", "g_per_cm3": 2.79}, "thermal_conductivity": {"method": "Calculated by the harmonic theory of Allen and Feldman, in r²SCAN+rVV10 without spin, by our plane-wave PAW DFT code. That relaxed the cell's atoms again at its volume, to 0.003 eV/Å, and found its force constants by perturbation theory, at 500 eV and Γ. They were interpolated to 4×4×4 wavevectors, with the long-ranged forces of the Born charges. A mode's diffusivity sums its couplings to the others by the heat flux, and we gave that sum's delta function a Gaussian's standard deviation of 1.6 meV, which is four spacings of the lower half of the modes. The modes have Bose–Einstein statistics, and the structure is frozen at every temperature. Anharmonicity, the long free paths of sound waves, any electrons' heat and a film's interfaces are left out.", "known_error": "It usually reads low, and it failed its check on films. For about 55 bulk oxide glasses at room temperature, it gave a median 0.8 of the measured value, and 0.65 to 1.1 for eight in ten. About a quarter of those were measured as diffusivities, which we multiplied by our own heat capacities. For 19 oxide and nitride films the median was 0.8 too, but that range was 0.5 to 1.6, and it predicted the changes between one laboratory's films no better than assuming none. In–Zn and In–Ga–Zn oxides read 0.45 to 0.75, and no oxide of Hf or Zr could be checked. Other temperatures are nearly unchecked, and the cold values can be much lower still, as Si₃N₄'s was at 100 K.", "at_300_k_w_per_m_k": 1.06, "along_x_y_and_z_at_300_k_w_per_m_k": [1.08, 1.11, 0.985], "by_temperature_w_per_m_k": {"100 K": 0.456, "150 K": 0.681, "200 K": 0.848, "250 K": 0.97, "300 K": 1.06, "400 K": 1.17, "500 K": 1.24, "600 K": 1.29}}, "dielectric_response": {"method": "Perturbation theory in r²SCAN+rVV10 by our DFT code, on a shifted 2×2×2 mesh, with the ions' part from the harmonic modes at Γ. One soft mode can dominate that part in a cell.", "known_error": "These weren't themselves checked against measurements. In 356 oxide cells both constants were a median 2% above those of a method in VASP, whose static constant erred by about 25% against measured oxides. That one was 1.6 to 1.8 times too high for five of nine films with much La or Zr, and only 0.4 to 0.6 of the four highest measured constants, those of Nb₂O₅, SrTa₂O₆, LaLuO₃ and a bismuth borate.", "electronic_dielectric_constant": 2.54, "static_dielectric_constant": 5.86, "mean_born_charges_e": {"Al": 2.69, "O": -1.69, "P": 3.56}}, "run_times": ["r²SCAN+rVV10 relaxation, perturbation theory with a field and Allen–Feldman sums in our DFT code (97 atoms): 341 s on 16 vCPUs (AMD EPYC)."]}